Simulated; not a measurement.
{"formula": "SrMgNiF6", "space_group": "P-31c", "property": "effective masses", "method": {"name": "r²SCAN+U without spin–orbit coupling or phonons, as the bare bands' conductivity masses, averaged over each edge's carriers at 300 K", "program": "The DFT code and BoltzTraP2 26.3.1"}, "notes": ["A carrier's mass is the harmonic mean over directions.", "The distance to the next band is the least at one k-point, among the states within 0.1 eV of the edge.", "A density-of-states mass is that of one band with both spins which would hold as many carriers.", "The moments are held in their order, which a real crystal may have lost at 300 K. Another order, even of nearly the same energy, can halve or double a heavy mass.", "Values are capped at 50 mₑ. A heavier mass is only rough, and the interpolation's noise can make it far too light.", "These masses can depend strongly on the U, and with the same U two codes differed by a quarter in one of our tests. Real carriers in such a crystal may hop as small polarons, which are left out.", "The remaining notes are on the crystal's structure and ground state.", "In our tests on five chlorides and bromides, the gap in r²SCAN with a U was up to 1.5 eV too narrow. We have tested no fluoride, whose gap may be several eV too narrow.", "r²SCAN+U can choose the wrong magnetic order, or give one to a crystal that really has none."], "caution": "Some of these results are doubtful; see the notes after them.", "values": {"electron_mass_mₑ": "over 50", "electron_masses_by_direction_mₑ": {"in the ab plane": 45, "along c": "over 50"}, "electron_density_of_states_mass_mₑ": 26, "effective_density_of_conduction_states_at_300_K_per_cm3": 3.4e+21, "conduction_bottom_at": "M", "distance_to_the_next_conduction_band_of_its_spin_eV": 0.0, "distance_to_the_conduction_bottom_of_the_other_spin_eV": 0.55, "hole_mass_mₑ": "over 50", "hole_masses_by_direction_mₑ": {"in the ab plane": "over 50", "along c": "over 50"}, "hole_density_of_states_mass_mₑ": 30, "effective_density_of_valence_states_at_300_K_per_cm3": 4.1e+21, "valence_top_at": "M", "distance_to_the_next_valence_band_of_its_spin_eV": 0.0, "distance_to_the_valence_top_of_the_other_spin_eV": 0.12}, "structure": {"cell": {"a": 5.235, "c": 10.438}, "sites": [["Sr", "2b", 0, 0, 0], ["Mg", "2c", "1/3", "2/3", 0.25], ["Ni", "2d", "2/3", "1/3", 0.25], ["F", "12i", 0.0034, 0.3673, 0.1447]], "relaxed_in": "r²SCAN+U (U = 2.4 eV on Ni)", "starting_structure": "a calculated one from the Alexandria database"}, "ground_state": {"method": "r²SCAN+U", "program": "dft", "energy_above_hull_meV_per_atom": 18, "magnetic_order": "ferromagnetic", "kind_of_order_is_decided_in_this_method": false}, "notes_on_the_results": {"notes": ["Electrons, whose edge lies at M: 44.8 mₑ in the ab plane and 95 along c, with a harmonic mean of 54. Their density-of-states mass, that of one band with both spins which would hold as many carriers as all their valleys do, is 26.2 mₑ. At the edge's own wavevector, the next band of its spin lies 0.04 eV higher. Among the states within 0.1 eV of the edge, that vertical distance falls to zero. The other spin's edge lies about 0.55 eV higher.", "Holes, whose edge lies at M: 61 mₑ in the ab plane and 93 along c, with a harmonic mean of 69. Their density-of-states mass, that of one band with both spins which would hold as many carriers as all their valleys do, is 29.8 mₑ. At the edge's own wavevector, the next band of its spin lies 0.03 eV lower. Among the states within 0.1 eV of the edge, that vertical distance falls to zero. The other spin's edge lies about 0.12 eV lower.", "A check of the slopes at some points suggests that the interpolation makes the holes about 11% too heavy.", "The remaining notes are on the crystal's structure and ground state.", "The magnetic order is undecided, since the lowest states are too close to rank with confidence."], "on_the_method": {"known_error": "We have no test on magnets or on bands as narrow as its electrons' and holes', whose masses depend strongly on the functional and the U, and whose real carriers often hop as small polarons."}}, "run_times": {"this_property": ["r²SCAN+U single point with band energies, 4 runs (18 atoms, 196 k-points, spin-polarised): from 14 s (bands at 35 k-points) to 54 s (bands at 320 k-points) on 16 vCPUs (AMD EPYC), summing to 2.0 min.", "BoltzTraP2, band interpolation and Boltzmann transport (18 atoms, 14 bands, 62 irreducible k-points): 6 s on 4 vCPUs (AMD EPYC).", "Together these used 33 vCPU-minutes."]}}